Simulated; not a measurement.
{"material": "amorphous Si₀.₉P₀.₁O₂.₀₅ on SiGe", "family": "amorphous insulators on silicon, germanium and other cubic channels", "design": {"channel": "SiGe", "host": "Si", "guest": "P", "share": 0.1, "nitrogen": 0}, "what": "one cell of amorphous Si₀.₉P₀.₁O₂.₀₅", "formula": "O78P4Si34", "method": "Quenched from the melt with the learned potential PET-MAD, which also gave the vibrations, and relaxed with its cell in r²SCAN (our DFT code). The gap with vibrations is from one snapshot, so its difference from the gap at rest is noisy. A gap is at Γ. It passes over one filled level for every 20 anions, and up to as many empty ones that are spread over fewer than ten atoms. The optical permittivity is from r²SCAN in VASP.", "check_against_measurements": {"summary": "This method failed its check, against internal photoemission from one group on 12 channels and photoemission from seven groups on silicon. Between channels, a change in the insulator's conduction edge over the channel's valence edge was 0.68 eV off (root mean square), where 0.5 was allowed and predicting no change gives 0.70. A change of insulator was 0.69 eV off for electrons, against 0.64, and 0.87 for holes, against 0.92. Without silica, both were about twice as far off as predicting no change. Against internal photoemission, the conduction edges of insulators other than silica lay 0.5 eV too low on silicon, on average, and 0.5 eV too high on germanium. Barriers for holes were 0.7 eV too high on average, and Al₂O₃'s and HfO₂'s on silicon 0.9 to 2.3 eV too high. Nine of the alloy channels weren't compared, SiGe among them. The channel's gap, which the barrier for electrons subtracts, is unchecked, as are the density, the permittivity and the bonds.", "properties": {}}, "caveats": ["By our own rule, a cell is partly crystallised if its cations' strongest Bragg peak is over half a perfect crystal's. Glassy ones have 0.15 to 0.4 of it, and some lie between.", "The hybrid's gaps of these glasses can miss those of real films by about 2 eV either way. Silica's is 9.9 eV against a measured 8.9 (Afanas'ev and Stesmans, 2000)."], "quench_ps": 13.8, "partly_crystallised": false, "density_g_cm3": 2.211, "optical_permittivity_zz": 2.114, "gap_ev": {"r2scan": 5.864, "hse06": 6.96, "dielectric_dependent_pbe0": 10.046, "dielectric_dependent_pbe0_with_vibrations": 9.979}, "cations": {"P": {"anions_around": 4.0, "median_bond_angstrom": 1.557}, "Si": {"anions_around": 4.029, "median_bond_angstrom": 1.62}}, "largest_force_left_ev_angstrom": 0.036, "structure_from_learned_potential": {"lattice_angstrom": [[12.028, 0.0, 0.0], [0.0, 12.028, 0.0], [0.0, 0.0, 12.028]], "sites_fractional": [["O", 0.9677, 0.8107, 0.6232], ["P", 0.2554, 0.9713, 0.7452], ["O", 0.492, 0.8866, 0.7094], ["O", 0.0515, 0.2344, 0.7914], ["Si", 0.1129, 0.3243, 0.8739], ["O", 0.7991, 0.9504, 0.6458], ["O", 0.1481, 0.6646, 0.3042], ["O", 0.941, 0.7129, 0.0928], ["Si", 0.5181, 0.2433, 0.7606], ["O", 0.3707, 0.3869, 0.251], ["O", 0.0587, 0.6622, 0.4945], ["Si", 0.8389, 0.421, 0.2274], ["O", 0.2688, 0.2039, 0.3181], ["Si", 0.5425, 0.0178, 0.2479], ["O", 0.8784, 0.2033, 0.4513], ["O", 0.6236, 0.943, 0.1721], ["Si", 0.9776, 0.6766, 0.6005], ["Si", 0.5401, 0.2176, 0.5161], ["O", 0.4607, 0.2541, 0.4127], ["Si", 0.1747, 0.6867, 0.4333], ["O", 0.2361, 0.0313, 0.4474], ["O", 0.8781, 0.0707, 0.9364], ["O", 0.4603, 0.7543, 0.0715], ["O", 0.7393, 0.397, 0.1433], ["O", 0.5596, 0.505, 0.7524], ["Si", 0.3106, 0.9211, 0.1948], ["O", 0.417, 0.911, 0.4659], ["O", 0.0664, 0.1282, 0.3601], ["Si", 0.2878, 0.9183, 0.4942], ["O", 0.5139, 0.1131, 0.7892], ["O", 0.7737, 0.4806, 0.737], ["Si", 0.0461, 0.775, 0.0321], ["O", 0.2877, 0.3823, 0.4516], ["O", 0.1765, 0.3818, 0.1577], ["O", 0.5331, 0.085, 0.547], ["O", 0.3529, 0.406, 0.0309], ["O", 0.8301, 0.3949, 0.5509], ["Si", 0.6905, 0.0011, 0.0737], ["Si", 0.208, 0.7537, 0.8501], ["O", 0.2181, 0.4822, 0.6308], ["O", 0.6559, 0.531, 0.5594], ["Si", 0.5736, 0.7998, 0.6468], ["Si", 0.9299, 0.9414, 0.6199], ["O", 0.4343, 0.4938, 0.5685], ["P", 0.9188, 0.5852, 0.0943], ["Si", 0.1944, 0.0931, 0.3345], ["O", 0.6866, 0.7771, 0.718], ["O", 0.8556, 0.871, 0.8337], ["O", 0.2762, 0.6053, 0.4667], ["O", 0.7798, 0.0973, 0.1184], ["O", 0.2306, 0.27, 0.9093], ["Si", 0.5125, 0.9773, 0.8107], ["O", 0.0412, 0.3483, 0.9844], ["O", 0.6538, 0.9684, 0.8145], ["Si", 0.8785, 0.9341, 0.9492], ["Si", 0.0536, 0.3976, 0.1081], ["O", 0.9944, 0.8963, 0.0062], ["O", 0.1801, 0.8771, 0.7935], ["O", 0.3067, 0.794, 0.2405], ["O", 0.6667, 0.2574, 0.4859], ["Si", 0.5398, 0.5523, 0.627], ["Si", 0.7904, 0.3054, 0.4587], ["O", 0.6, 0.0749, 0.0048], ["Si", 0.2271, 0.6926, 0.1995], ["Si", 0.7459, 0.8928, 0.7562], ["O", 0.2845, 0.5772, 0.1578], ["O", 0.0406, 0.5353, 0.1006], ["O", 0.8571, 0.5439, 0.9985], ["O", 0.4041, 0.19, 0.0225], ["O", 0.8093, 0.2579, 0.9899], ["O", 0.1909, 0.0813, 0.7337], ["O", 0.2807, 0.9279, 0.6288], ["O", 0.0568, 0.1776, 0.5783], ["Si", 0.1521, 0.5438, 0.7299], ["Si", 0.3482, 0.3057, 0.3579], ["O", 0.6104, 0.8662, 0.5347], ["O", 0.2147, 0.8127, 0.4597], ["O", 0.8658, 0.5567, 0.2121], ["O", 0.6406, 0.3001, 0.7768], ["O", 0.2086, 0.0031, 0.2327], ["Si", 0.3558, 0.2956, 0.951], ["O", 0.9557, 0.3625, 0.1936], ["Si", 0.7822, 0.5084, 0.6054], ["P", 0.8701, 0.153, 0.0401], ["O", 0.4913, 0.9033, 0.9284], ["Si", 0.9884, 0.1285, 0.47], ["O", 0.9564, 0.9997, 0.5007], ["Si", 0.3059, 0.4902, 0.5297], ["O", 0.1288, 0.4459, 0.8179], ["O", 0.328, 0.921, 0.059], ["O", 0.991, 0.0215, 0.7132], ["O", 0.9771, 0.1667, 0.0947], ["Si", 0.2982, 0.4415, 0.1498], ["O", 0.7679, 0.9066, 0.0211], ["O", 0.0944, 0.726, 0.9163], ["Si", 0.5303, 0.1737, 0.0667], ["O", 0.0361, 0.605, 0.6987], ["O", 0.4174, 0.9754, 0.2514], ["O", 0.5924, 0.2874, 0.0406], ["O", 0.1514, 0.7627, 0.1119], ["Si", 0.6647, 0.4321, 0.7998], ["O", 0.6845, 0.4401, 0.931], ["O", 0.5958, 0.0066, 0.3683], ["P", 0.4076, 0.8337, 0.9971], ["O", 0.796, 0.378, 0.345], ["O", 0.3542, 0.9943, 0.8148], ["Si", 0.7099, 0.3481, 0.0237], ["O", 0.3239, 0.774, 0.9144], ["O", 0.8588, 0.6167, 0.5794], ["O", 0.4312, 0.3104, 0.8405], ["Si", 0.0668, 0.1326, 0.7048], ["O", 0.5114, 0.6839, 0.6261], ["O", 0.4908, 0.2698, 0.6305], ["Si", 0.5391, 0.967, 0.4826], ["O", 0.2304, 0.6476, 0.7717], ["O", 0.5365, 0.1437, 0.1984]]}, "structure_after_r2scan": {"lattice_angstrom": [[12.082, 0.199, 0.123], [0.199, 11.586, 0.119], [0.123, 0.119, 12.49]], "sites_fractional": [["O", 0.9707, 0.8132, 0.6352], ["P", 0.2523, 0.966, 0.7363], ["O", 0.4962, 0.8919, 0.7071], ["O", 0.0548, 0.2365, 0.7933], ["Si", 0.118, 0.3196, 0.8761], ["O", 0.7969, 0.9567, 0.6548], ["O", 0.15, 0.6582, 0.3138], ["O", 0.9301, 0.7097, 0.0759], ["Si", 0.5153, 0.2502, 0.761], ["O", 0.3655, 0.3875, 0.2489], ["O", 0.0607, 0.6703, 0.4983], ["Si", 0.8303, 0.4148, 0.2191], ["O", 0.2733, 0.2092, 0.3291], ["Si", 0.546, 0.0146, 0.2481], ["O", 0.8745, 0.2039, 0.4471], ["O", 0.6431, 0.9423, 0.186], ["Si", 0.985, 0.6776, 0.6058], ["Si", 0.5398, 0.2278, 0.52], ["O", 0.4639, 0.2645, 0.4173], ["Si", 0.1752, 0.6925, 0.4351], ["O", 0.2388, 0.0426, 0.4632], ["O", 0.8654, 0.0678, 0.9263], ["O", 0.4651, 0.7574, 0.068], ["O", 0.7319, 0.3918, 0.1388], ["O", 0.5611, 0.5084, 0.7463], ["Si", 0.3148, 0.9193, 0.1988], ["O", 0.4181, 0.9127, 0.4697], ["O", 0.07, 0.134, 0.3718], ["Si", 0.2888, 0.9186, 0.499], ["O", 0.5096, 0.1163, 0.7911], ["O", 0.7752, 0.4712, 0.731], ["Si", 0.0429, 0.7714, 0.0319], ["O", 0.2909, 0.3941, 0.4512], ["O", 0.1713, 0.3665, 0.1588], ["O", 0.5328, 0.09, 0.5472], ["O", 0.3437, 0.3992, 0.032], ["O", 0.833, 0.401, 0.5383], ["Si", 0.6999, 0.995, 0.0807], ["Si", 0.212, 0.7518, 0.8576], ["O", 0.2368, 0.4797, 0.6389], ["O", 0.6624, 0.5414, 0.5621], ["Si", 0.5776, 0.8034, 0.6432], ["Si", 0.928, 0.9473, 0.6288], ["O", 0.445, 0.4956, 0.5622], ["P", 0.9135, 0.578, 0.0878], ["Si", 0.1994, 0.098, 0.3489], ["O", 0.6889, 0.7728, 0.7111], ["O", 0.8498, 0.8597, 0.8342], ["O", 0.2798, 0.6175, 0.4788], ["O", 0.787, 0.0968, 0.1114], ["O", 0.2339, 0.2567, 0.9095], ["Si", 0.5088, 0.977, 0.8092], ["O", 0.0477, 0.3476, 0.9836], ["O", 0.6486, 0.9601, 0.8197], ["Si", 0.8736, 0.9264, 0.9424], ["Si", 0.0511, 0.3863, 0.1062], ["O", 0.9932, 0.8957, 0.9934], ["O", 0.1781, 0.8766, 0.7965], ["O", 0.3006, 0.7859, 0.2337], ["O", 0.6648, 0.2686, 0.4889], ["Si", 0.543, 0.5559, 0.6242], ["Si", 0.787, 0.3121, 0.453], ["O", 0.6053, 0.0642, 0.0126], ["Si", 0.2143, 0.6892, 0.203], ["Si", 0.7435, 0.8882, 0.7579], ["O", 0.2682, 0.572, 0.1527], ["O", 0.0363, 0.5301, 0.1024], ["O", 0.8589, 0.526, 0.9984], ["O", 0.4099, 0.1822, 0.0154], ["O", 0.8105, 0.2634, 0.983], ["O", 0.1869, 0.0788, 0.7105], ["O", 0.2772, 0.9055, 0.6293], ["O", 0.044, 0.1912, 0.5818], ["Si", 0.1663, 0.5426, 0.7332], ["Si", 0.3508, 0.3134, 0.361], ["O", 0.6143, 0.8697, 0.5329], ["O", 0.2129, 0.8244, 0.4478], ["O", 0.8559, 0.5549, 0.201], ["O", 0.6388, 0.2975, 0.7798], ["O", 0.22, 0.007, 0.251], ["Si", 0.3549, 0.2915, 0.9489], ["O", 0.9476, 0.3502, 0.1845], ["Si", 0.7866, 0.5104, 0.6059], ["P", 0.8707, 0.1503, 0.0261], ["O", 0.4769, 0.9134, 0.9262], ["Si", 0.9878, 0.1346, 0.4763], ["O", 0.9592, 0.0026, 0.512], ["Si", 0.3151, 0.4953, 0.5337], ["O", 0.1409, 0.4439, 0.8208], ["O", 0.3235, 0.9267, 0.0662], ["O", 0.9842, 0.0289, 0.7176], ["O", 0.9819, 0.1561, 0.0677], ["Si", 0.2893, 0.4322, 0.1486], ["O", 0.7723, 0.8955, 0.0234], ["O", 0.1051, 0.7161, 0.9281], ["Si", 0.5325, 0.1705, 0.0643], ["O", 0.0507, 0.6042, 0.6972], ["O", 0.4298, 0.9545, 0.2466], ["O", 0.5925, 0.2875, 0.0346], ["O", 0.1305, 0.7637, 0.1256], ["Si", 0.665, 0.4327, 0.7974], ["O", 0.6804, 0.4463, 0.9241], ["O", 0.5871, 0.0159, 0.3682], ["P", 0.4032, 0.8389, 0.0], ["O", 0.7889, 0.3794, 0.3373], ["O", 0.3485, 0.9963, 0.7995], ["Si", 0.7073, 0.3536, 0.0189], ["O", 0.32, 0.777, 0.9254], ["O", 0.8677, 0.6178, 0.5894], ["O", 0.4281, 0.3193, 0.8412], ["Si", 0.0619, 0.1393, 0.7023], ["O", 0.5081, 0.6911, 0.6235], ["O", 0.4929, 0.2783, 0.634], ["Si", 0.5376, 0.9717, 0.4811], ["O", 0.2399, 0.6468, 0.7784], ["O", 0.5295, 0.1426, 0.1929]]}, "run_times": ["r²SCAN and HSE06 on the channel's crystal in our DFT code (8 atoms): 40 s on 16 vCPUs (AMD EPYC).", "melt, quench and vibrations of the glass with PET-MAD, 6 runs (116 atoms): 1,612 to 3,331 s each on 4 vCPUs (AMD EPYC, Intel Xeon).", "r²SCAN relaxation of the glass in our DFT code, 6 runs (116 atoms): 200 to 483 s each on 16 vCPUs (AMD EPYC).", "levels of the glass in our DFT code, once with HSE06 and twice with dielectric-dependent PBE0, 6 runs (116 atoms): 255 to 432 s each on 16 vCPUs (AMD EPYC, Intel Xeon).", "melt and quench of the insulator on the channel with PET-MAD, 10 runs (235 atoms): 548 to 1,194 s each on 16 vCPUs (AMD EPYC, Intel Xeon).", "r²SCAN relaxation of the stack in our DFT code, 10 runs (235 atoms): 159 to 817 s each on 16 vCPUs (AMD EPYC, Intel Xeon)."]}